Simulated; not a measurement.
{"formula": "RuSbTe", "space_group": "P2_1/c", "property": "electronic permittivity and Born charges", "method": {"name": "HSE06 perturbation theory, with the ions held, on the structure from r²SCAN", "program": "dft", "known_error": "In our tests of HSE06 on 19 crystals without moments, the electronic permittivity was typically 2% from the measured one, and at worst 35% too low."}, "notes": ["The indices and the reflectance, at normal incidence, hold well below the gap and above the vibrations, and the polarisability is by Clausius and Mossotti's relation. A single permittivity is a mean over directions, and the single index and the reflectance follow from the mean electronic permittivity. The principal indices are listed lowest first, and the birefringence is their spread.", "Tensors have x along a and y in the plane of a and b, and a Born tensor is that of the atom at its site's listed position, with a row for each direction of the field.", "The structure's stability wasn't tested in HSE06.", "The values leave out spin–orbit coupling."], "caution": "Some of these results are doubtful; see the notes after them.", "structure": {"cell": {"a": 6.648, "b": 6.565, "c": 6.712, "beta": 113.97}, "sites": [["Ru", "4e", 0.2233, 0.0003, 0.2062], ["Sb", "4e", 0.3591, 0.1396, 0.618], ["Te", "4e", 0.1538, 0.635, 0.3201]], "relaxed_in": "r²SCAN", "starting_structure": "a calculated one from the Materials Project"}, "values": {"electronic_permittivity": 18.0, "refractive_index": 4.24, "principal_refractive_indices": [4.188, 4.26, 4.283], "birefringence": 0.095, "reflectance_below_the_gap": 0.383, "electronic_polarisability_Å3_per_formula_unit": 13.6, "electronic_permittivity_tensor": [[18.2, 0, -0.3], [0, 18.1, 0], [-0.3, 0, 17.7]], "born_charges_e": [{"site": "Ru", "mean": -6.18, "tensor": [[-6.3, 0.39, -0.31], [0.24, -5.58, -0.29], [-0.16, -0.19, -6.64]]}, {"site": "Sb", "mean": 3.47, "tensor": [[3.48, 0.3, 0.4], [0.47, 3.19, -0.38], [-0.32, -0.11, 3.75]]}, {"site": "Te", "mean": 2.7, "tensor": [[2.83, 0.14, -0.08], [0.21, 2.39, -0.2], [0.48, -0.25, 2.89]]}]}, "ground_state": {"method": "r²SCAN", "program": "dft", "energy_above_hull_meV_per_atom": 18, "magnetic_order": "none"}, "notes_on_the_results": {"notes": ["Where the gap without exact exchange is narrow or closed, as it is here, HSE06's electronic permittivity can be far off.", "The remaining notes are on the crystal's structure and ground state.", "The crystal lies 18 meV per atom above another structure of this formula, one from our own calculations in space group P2_1/c too but with its atoms arranged differently.", "Without spin–orbit coupling, a narrow gap in r²SCAN of a compound of Sb, Te, Hg or Tl can be too wide as well as too narrow."]}, "run_times": {"this_property": ["HSE06 single point (12 atoms, 36 k-points): 29 s on 16 vCPUs (AMD EPYC).", "HSE06 DFPT permittivity and Born charges with their ground state (12 atoms, 36 k-points, 8×8×8 k-mesh for the field's response in a reduced basis, 2×2×2 k-mesh for the exact exchange in that response): 1.8 h on 32 vCPUs (Intel Xeon).", "Together these used 58 vCPU-hours."]}}